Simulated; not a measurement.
{"film": "amorphous SiO₂ of low density", "guest": "Cs", "method": "Plane-wave PAW DFT in our DFT code, at Γ, in fixed periodic cells with one added atom of the guest. Many starts were proposed by a learned potential, and r²SCAN found every structure here, with a cutoff of 330 eV, coarse grids and a held total spin. Energies are single points at those structures, with a free spin and the program's search for lower electronic states, in r²SCAN, r²SCAN+rVV10 and PBEsol at 570 eV, and in HSE06 and DD-PBE0 at 510 eV. (The cutoffs are smooth, and the program's warnings quote their upper ends, 10% higher.) Another method may prefer another site, spin or path than r²SCAN's. DD-PBE0 is PBE0 with 1/ε∞ of exact exchange, here 0.51. A full shell with a wide gap was tested for a magnetic state only in r²SCAN. There is no spin–orbit coupling, and no thermal or zero-point term. A cell's highest filled and lowest empty Kohn–Sham levels are given where they lie at the guest, shifted for its images, which can put them outside the gap.", "cells": "The film is modelled by 5 periodic cells, with no surface, which were chosen from 12 for a low energy and a wide gap. Each was built from chosen groups, with no dangling bond, by Wooten, Winer and Weaire's bond switching on our own rough springs, at a chosen 1.8 g/cm³, so its chemistry is assumed, and a deposited film has more defects. The learned potential PET-MAD-S 1.6 then relaxed each, with or without a brief anneal, and kept whichever of 60 or more local disturbances lowered it, and r²SCAN+rVV10 relaxed it to zero stress. This record uses 2 of them.", "check_against_measurements": "We found no measured energy of solution or charge level to check these against. Ten ions' bonds in silica, two silicate glasses and As₂Se₃ were a mean of 3.7% from those in X-ray absorption, and mostly too long, which missed our mark of 3%. The measured ions have compensating charges nearby, which these lack, and six are in a glass of another composition.", "known_errors": "Cells scatter by a median 0.14 eV, and in 10 trials another seed's first search moved the stablest energy by a mean of 0.15 eV (each about 6% of a typical one), and at worst by 0.65 eV. In cells four times as large, 9 energies at charge +1 moved by a mean of 0.02 eV (about 1%), 16 at +2 by 0.10 eV (2%), and 10 at higher charges by 0.25 eV (5%), and at worst by 0.53 eV. About a tenth of charged sites have a potential that is centred away from the guest, and can be further off. VASP's r²SCAN, at the same structures, differed from 21 energies of solution by a mean of 0.04 eV (1.5%). A search twice as hard found a site over 0.1 eV lower for 16 of 81 charges, and ended that much higher for 3. Real films have rarer and deeper sites, and other defects, than a few small cells do, and their density may differ.", "film_alone": {"atoms_in_a_cell": {"Si": 36, "O": 72}, "density_g_per_cm3": 1.97, "r²SCAN_permittivity_at_Γ_as_a_median_of_three_cells": {"static": 3.31, "optical": 1.98}, "gap_at_Γ_eV": {"r²SCAN": 6.48, "r²SCAN+rVV10": 6.36, "PBEsol": 5.73, "HSE06": 7.53, "DD-PBE0": 10.99}}, "definitions": "An energy of solution is that of moving one atom from its own crystal (bcc Cs, relaxed in each semilocal method on a dense mesh), or from the vacuum, to the lowest site found in a cell. Any electrons go to or from the middle of that method's gap. A real contact sets another Fermi level, and each eV higher adds the charge × 1 eV, so a negative energy needn't mean that the metal dissolves. A charge is the whole cell's, and needn't be the guest's oxidation state. Its images are corrected by Kumagai and Oba's scheme. Charges from 0 to +1 were tried. A learned potential relaxed over 100 starts in a cell, in its voids and its bonds, and at each charge r²SCAN relaxed the lowest few and some others. The guest replaces no atom, so a slow reaction with the film could end lower. A charge has values only if r²SCAN leaves no loose electron, hole or spin in the film in at least half of the cells, though the film's own bonds may take up or give a pair of electrons. A level under 0 or over the gap lies in a band. Two of the film's atoms count as bonded up to 0.33 Å over their covalent radii's sum, unless both are Si, Ge, B or P and they share two or more N, O or C neighbours. A bond is listed as broken or made only if their distance also changes by over 0.5 Å, and a metal's contacts with metals, Si or Ge aren't listed.", "stablest_charge_at_mid-gap": {"r²SCAN": "+1", "r²SCAN+rVV10": "+1", "PBEsol": "+1", "HSE06": "+1", "DD-PBE0": "+1"}, "its_mean_energy_of_solution_eV": {"from_its_crystal": {"r²SCAN": -2.62, "r²SCAN+rVV10": -2.82, "PBEsol": -2.38}, "from_the_free_atom": {"r²SCAN": -3.29, "r²SCAN+rVV10": -3.59, "PBEsol": -3.15, "HSE06": -3.41, "DD-PBE0": -3.94}}, "references'_moments_μB": {"the_free_atom": 1.0}, "methods_agree_on": {"the_sign_from_its_crystal": true, "the_sign_from_the_free_atom": true}, "by_charge": {"+1": {"mean_from_its_crystal_eV": {"r²SCAN": -2.62, "r²SCAN+rVV10": -2.82, "PBEsol": -2.38}, "mean_from_the_free_atom_eV": {"r²SCAN": -3.29, "r²SCAN+rVV10": -3.59, "PBEsol": -3.15, "HSE06": -3.41, "DD-PBE0": -3.94}, "r²SCAN_lowest_sites": {"cell 1": {"from_its_crystal_eV": -2.66, "charge_correction_in_that_eV": 0.58, "film's_bonds_changed": "none", "neighbours_Å": "O 3.14, O 3.17, O 3.22, O 3.54", "guest's_Bader_charge_e": 0.96, "cell's_moment_μB": 0, "atoms_within_3.6_Å_of_the_guest_xyz": "O 1.37 0.17 -2.82; O -2.05 -2.25 0.91; O 1.61 -2.79 0.07; O 1.17 -2.29 -2.43"}, "cell 2": {"from_its_crystal_eV": -2.57, "charge_correction_in_that_eV": 0.57, "film's_bonds_changed": "none", "neighbours_Å": "O 3.29, O 3.31, O 3.37, O 3.38, O 3.59", "guest's_Bader_charge_e": 0.96, "cell's_moment_μB": 0, "atoms_within_3.6_Å_of_the_guest_xyz": "O 0.95 -2.75 -1.53; O -1.02 0.05 -3.15; O -1.53 -2.68 1.35; O -3.14 -0.60 1.08; O 0.93 -3.31 1.03"}}}}, "charges_with_no_value": {"0": "In r²SCAN an electron lies in the film, away from the guest, in most or all of the cells."}, "run_times": ["the guest's starting places, by geometry alone, 2 runs: 8 to 11 s each on 4 vCPUs (AMD EPYC 9755).", "relaxations with a learned potential, and not DFT, 8 runs (109 atoms): 3 to 39 s each on one shared H100.", "relaxations at each charge, in r²SCAN at the searches' cutoff, in our DFT code, 2 runs (109 atoms): 33 to 60 s each on one H100.", "single points in r²SCAN, then r²SCAN+rVV10, then PBEsol, with the search for lower states, in our DFT code, 4 runs (108 to 109 atoms): 68 to 188 s each on 8 vCPUs (AMD EPYC, AMD EPYC 9755, Intel Xeon).", "single points in HSE06, then DD-PBE0, with the search for lower states, in our DFT code, 2 runs (108 atoms): 13 to 14 s each on one H200.", "single points in HSE06, then DD-PBE0, with the search for lower states, in our DFT code, 2 runs (109 atoms): 16 to 22 s each on one H100.", "relaxations of the film with the guest taken out, in r²SCAN at the searches' cutoff, in our DFT code, 2 runs (108 atoms): 28 to 38 s each on 4 vCPUs (AMD EPYC 9755).", "the free atom in r²SCAN, in our DFT code (1 atoms): 30 s on 8 vCPUs (AMD EPYC).", "the free atom in r²SCAN+rVV10, in our DFT code (1 atoms): 37 s on 8 vCPUs (AMD EPYC).", "the free atom in PBEsol, in our DFT code (1 atoms): 22 s on 8 vCPUs (AMD EPYC).", "the free atom in HSE06, in our DFT code (1 atoms): 32 s on 8 vCPUs (AMD EPYC).", "the free atom in DD-PBE0, in our DFT code (1 atoms): 71 s on 8 vCPUs (AMD EPYC 9755).", "the guest's own crystal, relaxed in r²SCAN, in our DFT code (1 atoms): 26 s on 8 vCPUs (AMD EPYC).", "the guest's own crystal, relaxed in r²SCAN+rVV10, in our DFT code (1 atoms): 19 s on 8 vCPUs (AMD EPYC).", "the guest's own crystal, relaxed in PBEsol, in our DFT code (1 atoms): 12 s on 8 vCPUs (AMD EPYC)."]}